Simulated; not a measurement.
{"formula": "Ca3Rh2Cu", "space_group": "P4/mmm", "property": "optical response and colour of a metal", "method": {"name": "r²SCAN", "program": "dft", "known_error": "In our tests on 21 metals, its reflectance near 633 nm missed the measured one by 4 percentage points in the median, but by 19 to 28 in copper, TiN and AuAl₂, and in an earlier test by 38 in VN."}, "notes": ["The spectrum is that of independent particles, without local fields or spin–orbit coupling. The free electrons' damping isn't calculated, but taken as 0.1 eV. The transitions between bands are smeared by 0.1 eV, and their lifetimes, which would smooth peaks and dips, are left out.", "A reflectance is a flat surface's at normal incidence, and the colour is that of its mirror reflection in daylight. They and ε are means over polarisations. The film is free-standing and has that mean ε, and the sunlight is AM1.5G. The sphere is far smaller than the wavelength, and a value for a range is a mean over photon energy.", "The lowest plasmon is taken as the first energy at which ε₁ rises through zero with an ε₂ under 2, or under 5 if that zero is sharp. The strongest peak of energy loss can lie far higher. Over 8 eV ε₁ often grazes zero, so the plasmon can be many eV wide, and another zero could have counted. Its energy hasn't been tested against measurement."], "values": {"unscreened_plasma_energy_of_free_electrons_eV": 4.63, "least_unscreened_plasma_energy_over_polarisations_eV": 3.97, "polarisation_of_plasmon_and_onset": "across c", "lowest_plasmon_eV": 9.96, "interband_onset_eV": null, "reflectance_percent": {"450 nm": 57, "550 nm": 64, "633 nm": 69, "650 nm": 69}, "permittivity_at_633_nm": {"ε1": -11, "ε2": 12}, "interband_ε2": {"0.5 eV": 63, "0.75 eV": 64, "1 eV": 37, "1.25 eV": 24, "1.5 eV": 19, "2 eV": 11, "3 eV": 4.7, "5 eV": 6.5}, "plasmonic_quality_−ε1/ε2_at_633_nm": 0.98, "colour_CIELAB": {"L*": 84, "a*": 0, "b*": 7, "C*": 7}, "sunlight_absorbed_by_an_opaque_piece_percent": 32, "daylight_through_a_10_nm_film_percent": 39, "width_of_hyperbolic_range_eV": 0.0, "absorption_of_a_small_sphere_in_water_um2_per_um3": {"400 to 700 nm": 34, "700 to 1350 nm": 5.0}, "mean_interband_ε2_from_800_to_2500_nm": 42}, "structure": {"cell": {"a": 3.371, "c": 10.759}, "sites": [["Rh", "2g", 0, 0, 0.3332], ["Cu", "1a", 0, 0, 0], ["Ca", "1d", 0.5, 0.5, 0.5], ["Ca", "2h", 0.5, 0.5, 0.1785]], "relaxed_in": "r²SCAN", "starting_structure": "a guess, made by putting other elements into a known structure and scaling its cell"}, "ground_state": {"method": "r²SCAN", "program": "dft", "energy_above_hull_meV_per_atom": 143, "magnetic_order": "none"}, "notes_on_the_results": {"notes": ["The free electrons' plasma energy is 4.63 eV (4.9 across c and 4.0 along c). The plasmon is given for light polarised across c, where the crystal conducts best. That polarisation's ε₁ first rises through zero at 3.76 eV, but with an ε₂ of 4.4 that is too damped to count as a plasmon. With such a loss a zero counts only if its width is under a fifth of its energy, and this one's width is 3.72 eV. The lowest zero that is sharp, or has little loss, is the plasmon at 9.96 eV.", "Up to 8 eV, the mean ε₂ of the transitions between bands has local peaks of 74 at 0.6 eV and 6.6 at 5.1 eV. For light polarised across c, the ε₂ of the transitions between bands is already over 1 at 0.3 eV, the lowest energy that is looked at, so no onset is given. A clear window, in which it stays under 1 just above the plasmon, is looked for only where the plasmon lies under 5 eV.", "At 633 nm, depending on the polarisation, it reflects 67% across c and 72% along c, a contrast of 5 points.", "Between 0.5 and 5 eV, a small sphere of it in water absorbs with its most prominent peak at 3.10 eV, where its cross-section for each volume is 71 μm² per μm³ and ε is −2.8 + 3.7i for the polarisation that absorbs most. The sphere's plasmon needs ε₁ near −3.5 and a small ε₂.", "From 5.10 eV to 5.53 eV, ε₁ is negative for one polarisation and positive for another, and that is the widest of several such stretches. But to count as hyperbolic it has to be larger in size than ε₂ in both, and no such range is 0.05 eV wide. Within that stretch it comes nearest at 5.41 eV, where ε is −0.75 + 5.8i across c and 0.87 + 6.9i along c."]}, "run_times": {"this_property": ["r²SCAN single point with independent-particle optics (6 atoms, 486 k-points, 104 bands, k·p interpolation between the k-points): 51 s on 4 vCPUs (AMD EPYC)."]}}